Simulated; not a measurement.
{"formula": "Ta2Ni3Se8", "space_group": "Pbam", "property": "relaxed structure and formation energy", "method": {"name": "r²SCAN", "program": "dft", "known_error": "On compounds other than oxides and halides in our tests, it missed measured formation enthalpies by 0.06 eV per atom and volumes by 1.6% on average. Its competing phases and elements may have used any of our builds. Put on one zero, their energies agreed within 0.13 meV per atom in nine of ten, but about one magnetic run in fifty ended in another state."}, "notes": ["The values with spin–orbit coupling rest on a further run, with no atom moved. All the others leave it out.", "The hull is built from a list of measured and predicted phases of these elements, in the same method. Most of those were relaxed by a learned potential and then loosely by DFT, which in a few left the potential's cell as it was.", "In our tests the cohesive energies of 22 transition metals missed by 0.4 eV per atom on average, and a compound carries its elements' errors in proportion.", "A label such as Ni1 counts that element's sites, in the structure's order.", "The formation energy is relative to ferromagnetic fcc Ni, bcc Ta and trigonal Se.", "Our list of phases has no other structure of this formula, so none was compared."], "caution": "Some of these results are doubtful; see the notes after them.", "values": {"formation_energy_eV_per_atom": -0.691, "energy_above_hull_meV_per_atom": 0, "cohesive_energy_eV_per_atom": 4.54, "band_gap_eV": 0.55, "gap_is_direct": false, "least_direct_gap_eV": 0.58, "density_g_per_cm3": 6.92, "volume_Å3_per_atom": 21.6, "magnetic_order": "none", "formation_energy_with_spin_orbit_eV_per_atom": -0.689, "band_gap_with_spin_orbit_eV": 0.56, "least_direct_gap_with_spin_orbit_eV": 0.58, "dimensions_of_bonding": 3, "is_polar": false, "nearest_neighbours_Å": {"Ni–Se": 2.32, "Ta–Se": 2.53}, "neighbours": {"Ni1": "4 Se (2 at 2.32 and 2 at 2.33 Å) [NiSe₄ square, angles 87 to 93°]", "Ni2": "5 Se (4 at 2.36 and 1 at 2.49 Å) and 2 Ta at 2.89 Å [NiSe₅ square pyramid]", "Ta": "6 Se at 2.53 to 2.61 Å and 2 Ni at 2.89 Å [TaSe₆ trigonal prism]", "Se1": "2 Ni at 2.33 and 2.49 Å and 2 Ta at 2.61 Å", "Se2": "1 Ni at 2.32 Å and 2 Ta at 2.59 Å", "Se3 and Se4": "2 Ni at 2.36 Å and 1 Ta at 2.53 to 2.54 Å"}, "shortest_distances_of_other_pairs_Å": {"Ni–Ni": 3.47, "Ta–Ta": 3.47}, "lowest_mixture_of_other_formulas": [{"formula": "Ta2NiSe5", "space_group": "Cmcm", "share_of_atoms": 0.615, "formation_energy_eV_per_atom": -0.844, "structure_is_from": "the Materials Project"}, {"formula": "Ni3Se4", "space_group": "Fd-3m", "share_of_atoms": 0.269, "formation_energy_eV_per_atom": -0.368, "structure_is_from": "the Materials Project"}, {"formula": "NiSe2", "space_group": "Pa-3", "share_of_atoms": 0.115, "formation_energy_eV_per_atom": -0.325, "structure_is_from": "the Materials Project"}], "energy_above_that_mixture_meV_per_atom": -34}, "structure": {"cell": {"a": 10.811, "b": 14.972, "c": 3.47}, "sites": [["Ni", "2a", 0, 0, 0], ["Ni", "4g", 0.1502, 0.2718, 0], ["Ta", "4h", 0.19, 0.8743, 0.5], ["Se", "4g", 0.0145, 0.8445, 0], ["Se", "4g", 0.2145, 0.0013, 0], ["Se", "4h", 0.075, 0.3638, 0.5], ["Se", "4h", 0.2308, 0.7081, 0.5]], "relaxed_in": "r²SCAN", "before_relaxation": {"source": "a calculated one from the Materials Project", "space_group": "Pbam", "cell": {"a": 10.73, "b": 14.937, "c": 3.474}, "sites": [["Ni", "2a", 0, 0, 0], ["Ni", "4g", 0.1422, 0.2744, 0], ["Ta", "4h", 0.196, 0.8764, 0.5], ["Se", "4g", 0.0198, 0.8443, 0], ["Se", "4g", 0.2166, 0.004, 0], ["Se", "4h", 0.0669, 0.3671, 0.5], ["Se", "4h", 0.2384, 0.7102, 0.5]]}}, "notes_on_the_results": {"notes": ["DFT reaches this structure both by itself and after a learned potential has taken the relaxation's first steps. No distortion of lower symmetry was looked for, except any that an order of spins or orbitals brings, so the crystal may be unstable against one.", "With a gap as narrow as this crystal's, r²SCAN can put the wrong valley lowest, as it does in Ge.", "Through its 4 Se, Ni1 shares edges with 4 Ta, and corners with 2 Ni (Ni–Se–Ni 131°). Through its 5 Se, Ni2 shares edges with 2 Ni and 2 Ta, and corners with 1 Ni (Ni–Se–Ni 131°) and 2 Ta. Through its 6 Se, Ta shares edges with 4 Ni and 2 Ta, and corners with 2 Ni.", "The relaxed crystal is itself among the listed phases, one from the Materials Project, and the Materials Project or the COD lists a sample in its space group.", "No lower state came from starting with parallel spins.", "The band gap is indirect, from a point near k = (0.4, 0.04, 0.08) to Γ. At their nearest, the two edges' k-points lie 0.28 Å⁻¹ apart. The least direct gap lies at Γ. Here k is in the reciprocal axes of the conventional cell.", "At its size, the gap in r²SCAN is typically 20 to 40% too narrow, by our tests, and can be under half the real one."]}, "run_times": {"relaxation_and_ground_state": ["The learned potential PET-OMat, first guess at the structure, which DFT may not use (26 atoms): 11 s on 4 vCPUs (AMD EPYC).", "r²SCAN single point, 5 runs (26 atoms): from 30 s (24 k-points, light settings) to 61 s (24 k-points, spin-polarised, light settings) on 4 vCPUs (AMD EPYC), summing to 4.1 min.", "r²SCAN single point, 4 runs (26 atoms): from 19 s (72 k-points) to 25 s (80 k-points) on 16 vCPUs (AMD EPYC), summing to 92 s.", "r²SCAN relaxation, 3 runs (26 atoms): from 11 s (20 k-points, 2 steps) to 37 s (42 k-points, 6 steps) on 16 vCPUs (AMD EPYC), summing to 76 s.", "r²SCAN single point with band energies, 3 runs (26 atoms, 60 k-points): from 23 s (bands at 15 k-points) to 42 s (bands at 77 k-points) on 16 vCPUs (AMD EPYC), summing to 94 s.", "r²SCAN+SOC single point with band energies (26 atoms, 24 k-points, bands at 11 k-points): 59 s on 16 vCPUs (AMD EPYC).", "Together these used 1.7 vCPU-hours."]}}